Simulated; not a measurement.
{"material": "amorphous HfAl₂O₅", "defect": "Cu in place of Al", "method": "These results are calculated by density functional theory, in the hybrid HSE06 unless a key names another functional. The film is modelled by 6 periodic cells, with no surface, which were chosen from 8 for a low energy and a wide gap. First the learned potential PET-MAD-S 1.6 quenched them from the melt at about 70 K/ps, with springs to keep hot anions from pairing. r²SCAN then aged each by keeping whichever of over 100 local disturbances lowered it, and r²SCAN+rVV10 relaxed it to zero stress. Plain r²SCAN then relaxed its atoms once more. Each site is a random Al atom of a cell. The film only relaxes about the defect, and isn't melted or annealed with it, so an impurity that was there during growth may be bonded otherwise. Our plane-wave PAW DFT code relaxed each charge at fixed volume and spin, first in r²SCAN (500 eV) from distorted starts and from the neighbouring charges' structures, and then in HSE06 (450 eV) from the best of those, at the k-point (¼, ¼, ¼), with Γ too for the band edges. Spin–orbit coupling and zero-point motion are left out. Charged cells have Kumagai and Oba's correction, and vertical levels that of Gake et al., both in our own code, with the film's dielectric constants from perturbation theory in r²SCAN, at Γ in one to three of its cells.", "known_error": "In our tests, mostly on vacancies, H and main-group guests in oxides and nitrides, a site's thermodynamic level in HSE06 moved by 0.05 eV in VASP at the same structures (root mean square), by 0.2 in a cell four times as large, and by 0.2 with 60% more starts, which moved a mean of six sites by 0.1. Most hardly moved, and a few by 1 eV or more. Those starts moved HSE06's vertical levels by 0.4 eV, and formation energies in both HSE06 and r²SCAN by 0.2, apart from two sites in Si₃N₄. Where we compared them, HSE06's gaps of such cells lay from about 1.5 eV under measured ones (SiO₂ and AlN) to about 1 over (Nb₂O₅), so whether a level near an edge is in a real film's gap isn't settled.", "check_against_measurements": "In HSE06, eleven vertical levels in amorphous oxides were 0.9 eV from measured absorption, photoemission and detrapping energies (root mean square), which misses our bar of 0.6, though an absorption also has the attraction that these leave out. The error in a change was 1.2 eV, against 2.1 for predicting none. HSE06's thermodynamic levels in two silicate glasses failed against redox potentials in melts: under 80% of pairs were in order, and changes were worse than predicting none. A melt compensates each charge and these cells don't, and the errors follow the defect's charge, by about 1 eV for each unit.", "definitions": "A level is the Fermi level at which two relaxed charges are equal in energy, whatever barrier lies between them. A vertical level keeps the atoms of its first charge, and has no attraction between electron and hole. Each method's edges are its own highest filled and lowest empty levels of the same cell with nothing added. They can be tail states, and they and the film's own traps can lie on the miscoordinated atoms that a fast quench leaves. U is the level at which a charge gains an electron less that at which it loses one. It is given only at sites where every carrier is on or beside the defect, and the spin on the Cu changes in both steps with no bond between anions made or broken, so its mean needn't be the difference of the mean levels. A carrier counts as spread if under about half of it lies in a sphere of 15 atoms' volume. So small a cell can't hold a shallow, hydrogen-like state. A state with no unpaired electron is spin-restricted. Each method has its own state of each charge, which is the lowest that it found, except that one with a spread carrier has to be 0.7 eV lower to count, and one with a carrier trapped elsewhere 0.5 eV. Charges that weren't tried can be lower, as the film itself can trap further carriers. A bond is any contact within 0.45 Å of the covalent radii's sum that no third atom bridges at over 80°. Formation energies have the Fermi level at the method's own valence edge, and exchange atoms with fcc Cu and fcc Al. They leave out what the glass itself gained, where undoing the defect shows a gain. If the Cu held all the change, its formal valence would be the charge plus 3. An atom's spin or share is that in its Voronoi cell.", "charges_tried": ["+1", "0", "−1", "−2"], "site": "6 of 6", "place_angstrom": [10.71, 4.69, 6.47], "bonds_of_the_Al_that_was_there_in_r2scan": "O at 1.78, O at 1.83, O at 1.85, O at 1.88, O at 1.93 Å", "the_host_cells_atoms_by_number_of_bonds_in_r2scan": {"Al": {"4": 12, "5": 16}, "Hf": {"5": 1, "6": 6, "7": 6, "8": 1}, "O": {"2": 1, "3": 59, "4": 10}}, "structure_before_relaxing_made_from_the_r2scan_host": {"lattice_angstrom": [[10.791, 0.1, -0.042], [0.098, 10.955, 0.252], [-0.041, 0.252, 10.757]], "positions_angstrom": {"Al1": [6.26, 1.24, 0.0], "Al2": [2.2, 8.17, 2.0], "Al3": [8.25, 2.68, 8.55], "Al4": [1.73, 4.39, 8.65], "Al5": [5.03, 7.85, 1.93], "Al6": [6.22, 3.87, 6.17], "Al7": [8.32, 8.06, 10.44], "Al8": [5.21, 2.36, 2.54], "Al9": [2.79, 6.66, 9.93], "Al10": [5.79, 10.55, 2.61], "Al11": [7.37, 8.32, 4.0], "Al12": [9.44, 3.88, 0.47], "Al13": [7.8, 1.38, 5.52], "Al14": [8.97, 5.98, 2.09], "Al15": [10.79, 7.15, 8.44], "Al16": [3.87, 10.4, 11.01], "Al17": [1.21, 5.73, 1.28], "Al18": [8.58, 11.52, 2.58], "Al19": [5.78, 8.23, 9.68], "Al20": [8.44, 5.61, 4.8], "Al21": [3.26, 4.06, 3.18], "Al22": [4.01, 8.1, 4.74], "Al23": [6.09, 8.08, 6.47], "Al24": [4.8, 5.66, 8.22], "Al25": [1.66, 9.48, 9.8], "Al26": [0.92, 7.46, 5.62], "Al27": [5.47, 5.59, 3.84], "Hf28": [10.23, 8.89, 2.64], "Hf29": [9.37, 9.44, 5.95], "Hf30": [7.17, 10.64, 8.34], "Hf31": [10.33, 0.57, 7.71], "Hf32": [10.05, 2.88, 3.55], "Hf33": [2.32, 0.38, 2.7], "Hf34": [3.43, 1.25, 8.37], "Hf35": [2.83, 5.14, 5.9], "Hf36": [5.97, 4.76, 0.58], "Hf37": [10.67, 1.09, 0.13], "Hf38": [4.91, 0.54, 5.57], "Hf39": [1.71, 1.91, 5.59], "Hf40": [2.41, 3.09, 0.57], "Hf41": [7.77, 5.65, 8.47], "O42": [0.86, 5.72, 5.5], "O43": [2.72, 6.77, 0.94], "O44": [7.21, 1.45, 9.35], "O45": [5.57, 7.2, 4.8], "O46": [9.09, 5.53, 6.43], "O47": [10.81, 8.14, 6.98], "O48": [5.6, 0.9, 3.52], "O49": [2.68, 7.49, 5.71], "O50": [5.9, 4.79, 9.34], "O51": [7.29, 10.73, 6.12], "O52": [8.58, 4.13, 9.64], "O53": [1.34, 9.62, 2.91], "O54": [8.56, 1.6, 7.09], "O55": [5.67, 6.25, 2.12], "O56": [6.11, 2.66, 1.03], "O57": [10.48, 11.08, 5.95], "O58": [9.45, 4.78, 3.56], "O59": [13.15, 9.38, 0.61], "O60": [-0.23, 8.3, 4.61], "O61": [5.24, 0.49, 7.6], "O62": [3.12, 10.33, 9.27], "O63": [6.23, 6.52, 7.42], "O64": [3.43, 2.3, 2.33], "O65": [1.74, 5.21, 10.32], "O66": [4.63, 0.95, 10.21], "O67": [6.18, 8.89, 2.85], "O68": [10.48, 3.11, 5.49], "O69": [4.88, 9.38, 5.66], "O70": [2.99, 0.43, 4.6], "O71": [7.94, 4.74, 1.31], "O72": [0.72, 7.22, 2.28], "O73": [6.04, 8.93, 8.05], "O74": [3.65, 8.19, 3.02], "O75": [0.9, 1.64, 3.52], "O76": [6.84, 4.92, 4.86], "O77": [8.54, 1.55, 3.9], "O78": [2.66, 2.94, 9.29], "O79": [6.27, 2.23, 5.59], "O80": [9.27, 2.2, 1.54], "O81": [0.21, 5.32, 8.19], "O82": [8.55, 9.76, 3.69], "O83": [9.18, 7.19, 9.13], "O84": [7.08, 11.22, 1.61], "O85": [5.12, 3.91, 3.25], "O86": [10.29, 5.37, 1.04], "O87": [3.62, 1.88, 6.47], "O88": [7.38, 3.86, 7.48], "O89": [9.89, 10.69, 1.68], "O90": [5.02, 8.71, 0.38], "O91": [1.57, 3.71, 6.96], "O92": [3.66, 5.63, 4.08], "O93": [1.4, 7.78, 9.37], "O94": [8.26, 6.88, 3.54], "O95": [2.59, 3.49, 4.71], "O96": [9.1, 9.95, 7.92], "O97": [0.3, 10.55, 9.79], "O98": [7.71, 8.2, 5.74], "O99": [4.42, 7.06, 9.39], "O100": [9.05, 7.74, 1.29], "O101": [0.27, 3.23, 10.95], "O102": [1.8, 1.01, 0.75], "O103": [1.81, 4.34, 2.19], "O104": [6.94, 6.92, 10.24], "O105": [2.96, 5.63, 8.12], "O106": [7.37, 9.47, 10.03], "O107": [9.83, 1.94, 9.12], "O108": [1.49, 0.99, 7.46], "O109": [4.17, 10.64, 2.01], "O110": [4.07, 4.28, 0.65], "O111": [4.7, 4.6, 6.67], "Cu112": [10.71, 4.69, 6.47]}}, "gap_in_hse06_ev": 5.51, "gap_in_r2scan_ev": 4.44, "levels": [{"charges": "+1/0", "above_valence_edge_in_hse06_ev": 0.93, "below_conduction_edge_in_hse06_ev": 4.57, "above_valence_edge_in_r2scan_ev": 0.02, "notes_on_hse06": ["Here a carrier lies mainly on the film's atoms beyond the defect's first neighbours at charge +1, in a trap that the film has anyway or that the defect made."]}, {"charges": "0/−1", "above_valence_edge_in_hse06_ev": 1.27, "below_conduction_edge_in_hse06_ev": 4.24, "above_valence_edge_in_r2scan_ev": 0.98}, {"charges": "−1/−2", "above_valence_edge_in_hse06_ev": 3.95, "below_conduction_edge_in_hse06_ev": 1.56, "above_valence_edge_in_r2scan_ev": 3.06}], "vertical_levels": [{"from_charge": "0", "to_charge": "−1", "above_valence_edge_in_hse06_ev": 2.41, "below_conduction_edge_in_hse06_ev": 3.1}, {"from_charge": "−1", "to_charge": "0", "above_valence_edge_in_hse06_ev": 0.15, "below_conduction_edge_in_hse06_ev": 5.36}, {"from_charge": "−1", "to_charge": "−2", "above_valence_edge_in_hse06_ev": 5.45, "below_conduction_edge_in_hse06_ev": 0.06}, {"from_charge": "−2", "to_charge": "−1", "above_valence_edge_in_hse06_ev": 2.17, "below_conduction_edge_in_hse06_ev": 3.34}], "u_by_charge_in_hse06_ev": {"−1": 2.67}, "states_in_hse06": [{"charge": "+1", "unpaired_electrons": 1, "carriers": "some trapped elsewhere in the film", "lowest_of_the_charges_tried_at_fermi_levels": "below 0.93 eV", "formation_energy_in_r2scan_ev": 7.1, "correction_included_in_hse06_ev": 0.22, "bonds_of_the_added_Cu": "O at 1.87, O at 1.90, O at 1.95, O at 1.96, O at 1.96 Å", "atoms_with_most_spin": [{"atom": "Cu112", "spin": 1.05}, {"atom": "O110", "spin": -0.82, "from_the_added_atom_angstrom": 6.4, "bonds": "Hf at 2.13, Hf at 2.18 Å"}, {"atom": "O42", "spin": 0.28, "from_the_added_atom_angstrom": 1.9, "bonds": "Al at 1.76, Cu at 1.87, Hf at 2.10 Å"}, {"atom": "O81", "spin": 0.2, "from_the_added_atom_angstrom": 1.9, "bonds": "Al at 1.77, Al at 1.83, Cu at 1.90 Å"}], "other_minima": [{"uncorrected_energy_over_this_in_hse06_ev": 0.0, "unpaired_electrons": 3}, {"uncorrected_energy_over_this_in_hse06_ev": 0.63, "unpaired_electrons": 1, "carriers": "on or beside the defect"}, {"uncorrected_energy_over_this_in_hse06_ev": 0.64, "unpaired_electrons": 3, "carriers": "on or beside the defect"}, {"uncorrected_energy_over_this_in_hse06_ev": 0.69, "unpaired_electrons": 1, "carriers": "on or beside the defect"}], "unpaired_electrons_tried_in_either_method": [1, 3], "starts": {"HSE06": 7, "r²SCAN": 16}, "largest_force_ev_per_angstrom": 0.016, "relaxed_positions_of_atoms_that_moved_over_0.15_angstrom": {"Hf36": [6.15, 4.9, 0.53], "O56": [5.97, 2.76, 0.97]}}, {"charge": "0", "unpaired_electrons": 2, "carriers": "on or beside the defect", "lowest_of_the_charges_tried_at_fermi_levels": "above 0.93 eV and below 1.27 eV", "formation_energy_in_r2scan_ev": 7.12, "bonds_of_the_added_Cu": "O at 1.87, O at 1.89, O at 1.95, O at 1.95, O at 1.97 Å", "atoms_with_most_spin": [{"atom": "Cu112", "spin": 1.04}, {"atom": "O42", "spin": 0.28, "from_the_added_atom_angstrom": 1.9, "bonds": "Al at 1.75, Cu at 1.87, Hf at 2.10 Å"}, {"atom": "O81", "spin": 0.2, "from_the_added_atom_angstrom": 1.9, "bonds": "Al at 1.77, Al at 1.83, Cu at 1.89 Å"}, {"atom": "O91", "spin": 0.19, "from_the_added_atom_angstrom": 2.0, "bonds": "Al at 1.83, Cu at 1.95, Hf at 2.18, Hf at 2.31 Å"}], "other_minima": [{"uncorrected_energy_over_this_in_hse06_ev": 0.02, "unpaired_electrons": 0}], "unpaired_electrons_tried_in_either_method": [0, 2], "starts": {"HSE06": 2, "r²SCAN": 12}, "largest_force_ev_per_angstrom": 0.02}, {"charge": "−1", "unpaired_electrons": 1, "carriers": "on or beside the defect", "lowest_of_the_charges_tried_at_fermi_levels": "above 1.27 eV and below 3.95 eV", "formation_energy_in_r2scan_ev": 8.09, "correction_included_in_hse06_ev": 0.07, "bonds_of_the_added_Cu": "O at 1.92, O at 1.99, O at 2.00, O at 2.00, O at 2.13 Å", "atoms_with_most_spin": [{"atom": "Cu112", "spin": 0.73}], "unpaired_electrons_tried_in_either_method": [1], "starts": {"HSE06": 1, "r²SCAN": 11}, "largest_force_ev_per_angstrom": 0.039, "relaxed_positions_of_atoms_that_moved_over_0.15_angstrom": {"O46": [8.94, 5.66, 6.54], "O68": [10.49, 2.92, 5.46], "Cu112": [10.58, 4.54, 6.62]}}, {"charge": "−2", "unpaired_electrons": 0, "carriers": "on or beside the defect", "lowest_of_the_charges_tried_at_fermi_levels": "above 3.95 eV", "formation_energy_in_r2scan_ev": 11.16, "correction_included_in_hse06_ev": 0.42, "bonds_of_the_added_Cu": "O at 1.99, O at 2.07, O at 2.10, O at 2.22 Å", "unpaired_electrons_tried_in_either_method": [0, 2], "starts": {"HSE06": 1, "r²SCAN": 11}, "largest_force_ev_per_angstrom": 0.033, "relaxed_positions_of_atoms_that_moved_over_0.15_angstrom": {"O46": [8.78, 5.94, 6.6], "O68": [10.55, 2.81, 5.49], "O91": [1.8, 3.59, 6.98], "Cu112": [10.27, 4.5, 6.5]}}]}